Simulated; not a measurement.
{"formula": "Ba2Rh", "space_group": "P6_3mc", "property": "Bader charges", "method": {"name": "r²SCAN+rVV10, with Bader's analysis of the density", "program": "our DFT code", "known_error": "In our tests on over 100 crystals, our DFT code's and VASP's mean charges of an element differed by 0.01 e in the median, and by about 0.3 e at most, in perchlorates, where our DFT code's match a calculation with all the electrons."}, "notes": ["A Bader charge is not an oxidation state: in a salt it's usually smaller, and in an alloy it also counts how the atoms share the space.", "Our own script averages the atoms' charges, and gives any maximum of the density on a bond between two like atoms of a non-metal or metalloid to those atoms.", "Electrons between the atoms, as in an electride, count as an atom's unless the density has a maximum there."], "caution": "The crystal's structure or ground state is in some doubt; see the notes after the results.", "values": {"mean_charges_e": {"Ba": 0.85, "Rh": -1.7}, "mean_basin_volumes_Å3": {"Ba": 41.1, "Rh": 40.8}}, "structure": {"cell": {"a": 4.489, "c": 14.102}, "sites": [["Ba", "2a", 0, 0, 0], ["Ba", "2b", "1/3", "2/3", 0.2247], ["Rh", "2b", "1/3", "2/3", 0.6115]], "relaxed_in": "r²SCAN+rVV10", "starting_structure": "a calculated one from the Open Quantum Materials Database"}, "ground_state": {"method": "r²SCAN+rVV10", "program": "our DFT code", "energy_above_hull_meV_per_atom": 47, "magnetic_order": "none"}, "notes_on_the_results": {"notes": ["The remaining notes are on the crystal's structure and ground state.", "Another structure of this formula, one built by analogy in space group Fm-3m, lies 24 meV per atom below the crystal."]}, "run_times": {"this_property": ["Our DFT code, r²SCAN+rVV10 single point with Bader charges (6 atoms, 484 k-points): 54 s on 4 vCPUs (Intel Xeon)."]}}